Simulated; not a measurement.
{"material": "amorphous SiO₂/largely crystalline HfO₂ with an oxide layer of 50% Ag and 50% Sn", "family": "dipole layers between amorphous silica and largely crystalline hafnia", "design": {"dopant": "Ag", "codopant": "Sn", "share": 50}, "added_cations_1e14_per_cm2": {"Ag": 3.63, "Sn": 3.63}, "method": "Learned potentials made this structure. NEP89 quenched the two films, and PET-MAD relaxed them, and then, with every mass set to 25 u, melted the middle of the stack at 5000 K, held it at 3200 K for 4.5 ps, cooled it to 1400 K in 9 ps and then to 100 K, and relaxed it. r²SCAN at 500 eV (PAW, Γ point, dipole correction) then relaxed it for up to 12 steps, towards 0.12 eV/Å. Atoms tagged 0 stayed where the potentials put them, and those tagged 2 moved as one body. The undoped stacks' and crystalline oxides' values were calculated beforehand in the DFT code, with the same PAW files. A threshold shift is the vacuum step of a blank, which is the same stack with a layer of HfO₂, less this stack's.", "check_against_measurements": "This method missed its check: for six elements, differences between mean shifts were 0.32 V off, where 0.25 was allowed and predicting no change gives 0.44. That supports a large change's direction, and not its size. The other quantities are unchecked. No measured shift was compared for Ag. No measured shift was compared for Sn.", "limits": "There is no silicon channel, gate metal or fixed charge, and the layer was put at the interface by hand. The potentials have no explicit long-range electrostatics. PET-MAD's energies favour large dipoles more than r²SCAN's do, so it probably exaggerates differences between layers. The slab's free faces can set its gap. The melt's height is fixed by an assumed volume for each oxide, which the added thickness mostly repeats.", "note": "This is one small glass. Its step scatters from glass to glass by 0.6 to 1.2 V, depending on the layer, so only the mean of many is a prediction. A state's shares are as the DFT code divides it among the atoms, and another division would give other shares.", "zero_of_the_shifts": "The blank only adds HfO₂ to HfO₂, which should shift nothing, yet its vacuum step lies 0.26 ± 0.05 V from that of the stack with no layer, for an unknown cause. So the zero of these shifts is unsure by about that much, and those from the blank were mostly more negative than the measured ones.", "threshold_shift_of_all_cells_V": {"mean": -0.548, "standard_error": 0.089, "cells": 108, "mean_from_the_stack_with_no_layer": -0.274}, "r2SCAN": {"vacuum_step_hafnia_less_silica_eV": -0.939, "slab_gap_eV": 1.805, "highest_filled_state_shares": {"Si": 0.01, "O": 0.42, "Hf": 0.02, "Sn": 0.0, "Ag": 0.55}, "lowest_empty_state_shares": {"Si": 0.02, "O": 0.5, "Hf": 0.03, "Sn": 0.24, "Ag": 0.2}, "threshold_shift_V": -1.153, "largest_force_left_eV_per_angstrom": 0.098, "dopants": {"Ag": {"effective_coordination_number": 2.9, "oxygen_bond_angstrom": 2.247, "share_of_its_oxygens_on_Si": 0.11, "share_of_its_oxygens_on_Hf": 0.78}, "Sn": {"effective_coordination_number": 3.98, "oxygen_bond_angstrom": 1.952, "share_of_its_oxygens_on_Si": 0.47, "share_of_its_oxygens_on_Hf": 0.47}}, "Si_O_Si_bridges": 44, "oxygens_on_one_Si": 8, "O_O_bonds": 0}, "structure_from_the_learned_potentials": {"cell_angstrom": [10.5, 10.5, 29.0], "elements": "Si O Si Si Si O O O O Si O O Si O O O O O Si O O Si O O Si Si O Si O Si O O O O Si O O Si O Si O O O Si Si O Si Si Si O Si O O O Si O O O O O O O O Si O O O O O Si O O O Hf Hf Hf Hf Hf Hf O Hf O Hf O O O O O Hf Hf O O O O Hf O O O Hf O O O O O Hf O O O O Hf Hf Hf Hf O O O O O O O O Hf O Hf O O O Hf O O O O Hf O O O O Hf O Hf O O Hf O Sn O O O O Sn Sn Ag O Ag O O Ag Ag O O Sn O", "tags": "111101100011101111100011001001100010010001111001001111000110010000110111121221211111212122211222211112121211212212112211112112211122112222221222111111111111111111", "positions_angstrom": [[9.512, 8.661, 11.735], [9.969, 10.217, 11.831], [6.723, 7.917, 11.842], [2.615, 7.822, 9.427], [8.864, 7.868, 6.385], [10.472, 2.351, 11.812], [0.543, 5.11, 11.362], [5.533, 2.681, 6.723], [7.373, 4.471, 6.083], [2.384, 2.802, 8.938], [3.335, 10.218, 13.184], [9.099, 3.864, 10.309], [5.507, 5.334, 11.748], [10.433, 10.126, 8.613], [3.269, 9.329, 9.466], [8.911, 1.182, 9.878], [9.315, 8.123, 10.212], [3.143, 1.583, 9.69], [8.012, 7.542, 9.431], [9.747, 3.645, 5.434], [7.304, 3.575, 8.527], [9.928, 2.061, 5.814], [6.802, 6.291, 11.958], [1.707, 5.951, 13.385], [4.35, 5.27, 8.842], [6.373, 3.944, 7.233], [2.052, 7.26, 10.864], [0.784, 9.171, 7.601], [3.167, 4.187, 8.723], [4.923, 3.21, 13.688], [6.086, 2.703, 14.73], [6.188, 0.344, 5.704], [8.029, 0.079, 7.549], [1.421, 7.861, 8.287], [0.088, 3.659, 10.847], [2.064, 2.247, 7.475], [4.922, 0.519, 8.056], [4.605, 0.496, 12.526], [10.311, 8.581, 6.464], [8.949, 4.845, 6.215], [3.718, 6.763, 8.922], [3.43, 7.763, 14.485], [8.056, 8.584, 12.482], [8.463, 4.566, 9.04], [4.083, 0.259, 9.485], [1.906, 10.106, 6.918], [2.13, 1.106, 6.341], [9.36, 1.192, 11.445], [5.07, 1.144, 6.556], [5.334, 5.141, 7.574], [4.67, 7.176, 13.644], [5.398, 8.31, 12.672], [4.874, 0.228, 10.93], [7.856, 5.954, 9.554], [7.746, 10.481, 5.943], [3.649, 1.097, 5.758], [9.071, 6.394, 5.71], [5.156, 4.994, 10.225], [5.826, 4.018, 12.605], [9.815, 1.931, 7.443], [0.899, 1.515, 5.343], [5.918, 0.17, 13.44], [9.45, 4.824, 7.772], [9.256, 0.728, 8.382], [8.181, 7.773, 7.87], [7.981, 8.925, 5.504], [3.833, 4.047, 14.533], [8.02, 1.563, 12.234], [8.751, 1.072, 5.226], [1.131, 6.494, 11.985], [6.736, 8.211, 10.221], [1.032, 3.186, 9.66], [1.749, 6.643, 20.137], [7.062, 9.147, 23.345], [7.177, 5.597, 19.622], [8.812, 6.563, 22.246], [5.309, 1.312, 22.243], [3.96, 3.037, 19.161], [5.31, 6.561, 22.247], [8.403, 4.073, 19.405], [7.058, 2.559, 19.235], [3.322, 6.865, 18.087], [8.988, 0.252, 18.535], [2.05, 10.016, 16.395], [1.809, 10.442, 23.714], [0.287, 3.993, 17.957], [0.065, 5.155, 21.766], [0.118, 6.711, 18.18], [0.061, 9.15, 23.345], [1.81, 6.562, 22.25], [0.057, 10.404, 21.761], [4.998, 10.001, 16.149], [3.348, 1.259, 18.226], [3.558, 10.399, 21.759], [0.061, 3.898, 23.347], [7.062, 2.425, 21.955], [1.808, 2.748, 23.771], [5.444, 6.927, 20.209], [9.819, 2.858, 16.481], [8.971, 7.706, 15.455], [7.07, 10.18, 18.324], [8.812, 7.999, 23.772], [10.415, 9.421, 18.081], [5.31, 10.44, 23.716], [6.84, 8.61, 19.742], [0.062, 7.68, 21.955], [8.885, 1.545, 20.088], [8.966, 1.353, 15.117], [8.808, 10.441, 23.72], [3.533, 7.853, 19.713], [8.812, 1.312, 22.245], [3.561, 9.148, 23.344], [10.485, 8.034, 19.677], [1.81, 8.002, 23.774], [4.896, 9.295, 19.249], [8.813, 6.702, 20.224], [7.062, 10.398, 21.76], [3.56, 7.674, 21.958], [9.019, 4.661, 16.017], [8.783, 9.219, 19.947], [2.069, 3.838, 19.78], [5.159, 0.392, 17.917], [0.06, 2.432, 21.952], [1.669, 0.127, 18.29], [0.166, 1.5, 17.932], [7.062, 7.674, 21.956], [8.808, 5.19, 23.717], [1.88, 5.381, 18.367], [5.717, 4.16, 19.47], [4.22, 2.063, 12.809], [5.311, 2.748, 23.769], [3.557, 5.147, 21.764], [0.245, 2.876, 19.687], [5.664, 2.292, 17.735], [7.058, 5.148, 21.761], [3.56, 2.425, 21.956], [5.308, 5.189, 23.719], [3.559, 3.896, 23.347], [8.812, 2.749, 23.773], [1.808, 1.314, 22.242], [1.914, 9.099, 19.58], [5.311, 7.999, 23.77], [7.061, 3.896, 23.345], [1.81, 5.191, 23.726], [7.345, 1.355, 14.028], [1.45, 1.338, 20.069], [8.244, 2.012, 17.617], [5.399, 1.54, 20.074], [0.04, 7.629, 12.426], [1.962, 4.549, 14.711], [3.384, 9.631, 15.061], [7.11, 4.995, 15.05], [3.436, 4.232, 17.676], [4.77, 5.779, 16.629], [1.42, 5.759, 16.189], [4.261, 6.057, 12.515], [9.24, 9.76, 15.408], [6.706, 8.14, 16.21], [7.127, 7.218, 18.342], [0.808, 3.059, 15.126], [9.99, 6.367, 16.353], [5.714, 6.614, 14.74]]}, "structure_after_r2SCAN": {"cell_angstrom": [10.5, 10.5, 29.0], "elements": "Si O Si Si Si O O O O Si O O Si O O O O O Si O O Si O O Si Si O Si O Si O O O O Si O O Si O Si O O O Si Si O Si Si Si O Si O O O Si O O O O O O O O Si O O O O O Si O O O Hf Hf Hf Hf Hf Hf O Hf O Hf O O O O O Hf Hf O O O O Hf O O O Hf O O O O O Hf O O O O Hf Hf Hf Hf O O O O O O O O Hf O Hf O O O Hf O O O O Hf O O O O Hf O Hf O O Hf O Sn O O O O Sn Sn Ag O Ag O O Ag Ag O O Sn O", "tags": "111101100011101111100011001001100010010001111001001111000110010000110111121221211111212122211222211112121211212212112211112112211122112222221222111111111111111111", "positions_angstrom": [[9.533, 8.668, 11.724], [10.046, 10.208, 11.78], [6.706, 8.072, 11.75], [2.618, 7.831, 9.423], [8.864, 7.868, 6.385], [10.475, 2.364, 11.814], [0.546, 5.127, 11.337], [5.533, 2.681, 6.723], [7.373, 4.471, 6.083], [2.384, 2.802, 8.938], [3.307, 10.517, 13.099], [9.104, 3.886, 10.308], [5.547, 5.451, 11.713], [10.433, 10.126, 8.613], [3.278, 9.335, 9.477], [8.926, 1.193, 9.875], [9.338, 8.079, 10.218], [3.134, 1.578, 9.691], [8.027, 7.546, 9.423], [9.747, 3.645, 5.434], [7.304, 3.575, 8.527], [9.928, 2.061, 5.814], [6.808, 6.455, 11.889], [1.772, 5.924, 13.337], [4.35, 5.27, 8.842], [6.373, 3.944, 7.233], [2.038, 7.294, 10.856], [0.784, 9.171, 7.601], [3.167, 4.187, 8.723], [5.097, 3.313, 13.649], [6.228, 2.76, 14.679], [6.188, 0.344, 5.704], [8.029, 0.079, 7.549], [1.421, 7.861, 8.287], [0.092, 3.669, 10.848], [2.064, 2.247, 7.475], [4.922, 0.519, 8.056], [4.674, 0.623, 12.455], [10.311, 8.581, 6.464], [8.949, 4.845, 6.215], [3.718, 6.763, 8.922], [3.306, 7.984, 14.229], [8.046, 8.7, 12.421], [8.458, 4.573, 9.04], [4.091, 0.268, 9.478], [1.906, 10.106, 6.918], [2.13, 1.106, 6.341], [9.398, 1.179, 11.435], [5.07, 1.144, 6.556], [5.334, 5.141, 7.574], [4.59, 7.367, 13.483], [5.325, 8.463, 12.477], [4.944, 0.274, 10.877], [7.829, 5.958, 9.539], [7.746, 10.481, 5.943], [3.649, 1.097, 5.758], [9.071, 6.394, 5.71], [5.174, 4.999, 10.221], [5.987, 4.236, 12.657], [9.815, 1.931, 7.443], [0.899, 1.515, 5.343], [5.907, 0.192, 13.447], [9.45, 4.824, 7.772], [9.256, 0.728, 8.382], [8.181, 7.773, 7.87], [7.981, 8.925, 5.504], [3.952, 4.088, 14.48], [8.049, 1.5, 12.227], [8.751, 1.072, 5.226], [1.142, 6.498, 11.978], [6.766, 8.316, 10.129], [1.03, 3.183, 9.659], [1.673, 6.835, 19.972], [6.994, 9.326, 23.174], [7.09, 5.794, 19.438], [8.744, 6.742, 22.076], [5.242, 1.49, 22.073], [3.893, 3.209, 18.972], [5.242, 6.739, 22.077], [8.301, 4.275, 19.203], [6.985, 2.754, 19.048], [3.297, 7.004, 17.966], [8.914, 0.438, 18.381], [1.953, 10.185, 16.219], [1.741, 10.621, 23.544], [0.18, 4.191, 17.823], [-0.003, 5.333, 21.596], [0.07, 6.893, 17.999], [-0.007, 9.329, 23.175], [1.742, 6.74, 22.08], [-0.01, 10.582, 21.591], [4.912, 10.106, 16.058], [3.277, 1.422, 18.067], [3.491, 10.578, 21.589], [-0.007, 4.076, 23.177], [6.994, 2.603, 21.785], [1.74, 2.927, 23.601], [5.384, 7.113, 20.044], [9.79, 3.004, 16.332], [8.991, 7.792, 15.253], [7.003, 10.374, 18.182], [8.744, 8.178, 23.602], [10.339, 9.604, 17.923], [5.242, 10.619, 23.546], [6.788, 8.799, 19.597], [-0.006, 7.859, 21.785], [8.814, 1.752, 19.924], [9.064, 1.414, 15.04], [8.741, 10.619, 23.55], [3.48, 8.037, 19.571], [8.744, 1.491, 22.075], [3.493, 9.326, 23.174], [10.415, 8.212, 19.504], [1.743, 8.18, 23.604], [4.835, 9.48, 19.132], [8.728, 6.903, 20.042], [6.995, 10.576, 21.59], [3.492, 7.852, 21.788], [9.031, 4.792, 15.732], [8.728, 9.417, 19.792], [2.014, 4.025, 19.611], [5.083, 0.561, 17.8], [-0.008, 2.61, 21.782], [1.594, 0.31, 18.124], [0.103, 1.684, 17.79], [6.994, 7.853, 21.786], [8.74, 5.368, 23.547], [1.819, 5.568, 18.23], [5.63, 4.352, 19.281], [4.468, 2.23, 12.634], [5.243, 2.927, 23.599], [3.489, 5.326, 21.594], [0.185, 3.054, 19.542], [5.586, 2.461, 17.571], [6.99, 5.327, 21.591], [3.492, 2.604, 21.786], [5.241, 5.368, 23.549], [3.492, 4.075, 23.177], [8.744, 2.927, 23.603], [1.74, 1.492, 22.072], [1.859, 9.274, 19.381], [5.243, 8.178, 23.6], [6.993, 4.074, 23.175], [1.743, 5.37, 23.556], [7.386, 1.325, 14.026], [1.398, 1.522, 19.907], [8.185, 2.196, 17.437], [5.326, 1.728, 19.9], [0.027, 7.613, 12.441], [2.093, 4.592, 14.726], [3.322, 9.814, 14.924], [7.208, 5.519, 14.862], [3.33, 4.369, 17.459], [4.741, 5.922, 16.474], [1.438, 5.909, 16.065], [4.264, 6.165, 12.418], [9.308, 9.83, 15.3], [6.763, 8.454, 16.035], [7.055, 7.425, 18.16], [0.9, 3.134, 15.106], [10.005, 6.465, 16.174], [5.611, 6.898, 14.638]]}, "run_times": ["melt and quench of 2 cells with the learned potential PET-MAD, 64 runs (162 atoms): 2,588 to 4,811 s each on 4 vCPUs (AMD EPYC, Intel Xeon).", "r²SCAN relaxation, 127 runs (162 atoms): 123 to 1,212 s each on 16 vCPUs (AMD EPYC, Intel Xeon).", "HSE06 single point, 3 runs (162 atoms): 427 to 565 s each on 16 vCPUs (AMD EPYC)."]}